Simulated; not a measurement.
{"formula": "CaCoN", "space_group": "P4_2/mmc", "property": "band gap and magnetic moments under pressure", "method": {"name": "r²SCAN, from cells of slightly less and more volume with the shape and atoms relaxed, at 0 K", "program": "dft", "known_error": "In our tests of r²SCAN on nine mostly stiff crystals without moments, the gap's dE/d ln V was on average 1.0 eV from the measured one and its dE/dP 7 meV per GPa, though a soft crystal's error per GPa can be many times that, and those tests say nothing of a magnet's slopes."}, "notes": ["The remaining notes are on the crystal's structure and ground state.", "r²SCAN can choose the wrong magnetic order, or give one to a crystal that really has none."], "caution": "The crystal's structure or ground state is in some doubt; see the notes after the results.", "structure": {"cell": {"a": 3.553, "c": 7.074}, "sites": [["Ca", "2e", 0, 0, 0.25], ["Co", "2b", 0.5, 0.5, 0], ["N", "2c", 0, 0.5, 0]], "relaxed_in": "r²SCAN", "starting_structure": "a calculated one, made by putting other elements into a structure from the Materials Project or the Crystallography Open Database and relaxing it with the learned potential PET-OMat"}, "values": {"gap_slope_with_pressure_meV_per_GPa": -30.8, "gap_slope_with_log_volume_eV": 3.22, "least_direct_gap_slope_with_log_volume_eV": 3.22, "log_moment_slope_with_log_volume": 0.65, "hydrostatic_bulk_modulus_GPa": 105}, "ground_state": {"method": "r²SCAN", "program": "dft", "energy_above_hull_meV_per_atom": 0, "band_gap_eV": 0.19, "magnetic_order": "antiferromagnetic"}, "notes_on_the_results": {"notes": ["With 1% less and more volume (steps of 0.01 in ln V), and the shape and atoms relaxed, in the same magnetic order, the pressure changes by +1.07 and −1.02 GPa, which is a bulk modulus of 105 GPa. Each 1% of volume changes a by 0.23% and c by 0.54%.", "The r²SCAN gap changes by −33 meV when squeezed and by +32 meV when stretched, so dE/d ln V is 3.22 eV and dE/dP is −30.8 meV per GPa.", "The gap stays direct, so the least direct gap has nearly the same slope.", "The integral of the spin density's size, which is 0.60 μB per atom, changes by −0.66% when squeezed and by +0.65% when stretched, so d ln m/d ln V is 0.65.", "The remaining notes are on the crystal's structure and ground state.", "Calculated moments can open a gap as narrow as this crystal's in one that is really a metal, as r²SCAN's do in TaSe₂, though a real gap may also be wider."]}, "run_times": {"this_property": ["r²SCAN relaxation in a fixed cell, 5 runs (12 atoms, 216 k-points, spin-polarised, 1 step): 8 to 11 s each on 16 vCPUs (AMD EPYC), summing to 49 s.", "r²SCAN single point with band energies, 3 runs (12 atoms, 216 k-points, bands at 88 k-points, spin-polarised): 15 to 20 s each on 16 vCPUs (AMD EPYC), summing to 54 s.", "Together these used 27 vCPU-minutes."]}}